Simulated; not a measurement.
{"formula": "RbSn2BrCl4", "space_group": "I4/mcm", "property": "band gap", "method": {"name": "HSE06, without phonons or spin–orbit coupling, but for the values that name the coupling", "program": "dft", "known_error": "In our tests on 31 oxides and halides of Zn, Cd, Ga, In, Ge, Sn or Sb, HSE06's gap was nearly always narrower than the measured one, by 0.55 eV on average."}, "notes": ["The change that spin–orbit coupling makes to the gap is from HSE06 made self-consistent with it.", "Coordinates of k are in the reciprocal axes of the conventional cell."], "structure": {"cell": {"a": 8.198, "c": 14.1}, "sites": [["Rb", "4a", 0, 0, 0.25], ["Sn", "8h", 0.1769, 0.6769, 0], ["Br", "4c", 0, 0, 0], ["Cl", "16l", 0.1701, 0.6701, 0.3671]], "relaxed_in": "r²SCAN+rVV10", "starting_structure": "a calculated one, made by putting other elements into a structure from the Materials Project or the Crystallography Open Database and relaxing it with the learned potential PET-OMat"}, "values": {"band_gap_eV": 3.37, "gap_type": "indirect", "valence_top_at": "zone-boundary point k = (0.5, 0.5, 0)", "conduction_bottom_at": "zone-boundary point k = (0, 0, 1)", "least_direct_gap_eV": 3.45, "least_direct_gap_at": "zone-boundary point k = (0, 0, 1)", "band_gap_with_spin_orbit_eV": 3.32, "least_direct_gap_with_spin_orbit_eV": 3.37}, "ground_state": {"method": "r²SCAN+rVV10", "program": "dft", "energy_above_hull_meV_per_atom": 14, "band_gap_eV": 2.84, "band_gap_with_spin_orbit_eV": 2.8, "magnetic_order": "none"}, "run_times": {"this_property": ["HSE06 single point with band energies (16 atoms, 3×3×3 k-mesh, bands at 4 k-points): 30 s on 16 vCPUs (Intel Xeon).", "HSE06 single point (16 atoms, 2×2×2 k-mesh): 9 s on 16 vCPUs (Intel Xeon).", "HSE06+SOC single point (16 atoms, 2×2×2 k-mesh): 51 s on 16 vCPUs (Intel Xeon).", "Together these used 24 vCPU-minutes."]}}